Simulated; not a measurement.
{"formula": "La3IrAl3Si2", "space_group": "P-62m", "property": "surface energy and work function", "of": {"face": "(1 1 -2 0)", "terminations": ["2 Al, with IrSi2 at 0.80 Å beneath it as cut", "Al, with 2 La at 0.09 Å beneath it as cut"]}, "method": {"name": "r²SCAN on a slab", "program": "dft", "known_error": "In our r²SCAN tests, work functions were 0.2 eV too low on average and up to 0.7 (37 faces of 16 crystals), and five elements' mean surface energies within 21% of measurement; compounds' are untested."}, "notes": ["The surface stress is rough: in our test on one face of a metal, it went from 0.8 to 1.9 N/m with the mesh and the thickness.", "The slab's two sides differ, so its energy and stress are their means, and any pair of numbers is in the order of the terminations.", "The slab is bare and stoichiometric. A learned potential (PET-OMat) chose its cut and starting positions, from which r²SCAN relaxed it, with its middle held. A reconstruction may have been missed, and no other thickness was tried.", "The values leave out spin–orbit coupling."], "structure": {"cell": {"a": 7.255, "c": 4.374}, "sites": [["La", "3f", 0.4135, 0, 0], ["Ir", "1a", 0, 0, 0], ["Al", "3g", 0.7805, 0, 0.5], ["Si", "2d", "1/3", "2/3", 0.5]], "relaxed_in": "r²SCAN", "starting_structure": "a calculated one from the Alexandria database", "slab": {"atoms": 27, "thickness_A": 10.9, "surface_cell": {"a": 4.37, "b": 12.57, "gamma": 90.0}}}, "values": {"mean_surface_energy_J_per_m2": 1.08, "work_function_eV": [4.22, 2.42], "mean_tensile_surface_stress_averaged_over_directions_N_per_m": 0.9, "outer_atoms_move_out_from_slab_middle_A": [{"Al": -0.34}, {"Al": -0.12}]}, "ground_state": {"method": "r²SCAN", "program": "dft", "energy_above_hull_meV_per_atom": 46, "magnetic_order": "none"}, "notes_on_the_results": {"notes": ["The cut breaks 18.2 La–Al (3.40 to 3.44 Å), 7.3 Al–Si (2.92 Å), 7.3 La–La (3.79 Å), 7.3 La–Si (3.09 Å) and 1.8 La–Ir (3.00 Å) bonds per nm², for the two new faces together."]}, "run_times": {"this_property": ["The learned potential PET-OMat, first guess at the structure, which DFT may not use (9 atoms): 10 s on 4 vCPUs (AMD EPYC).", "The learned potential PET-OMat, screening and relaxations of candidate slabs, 3 runs (at most 112 atoms): from 38 s (1 face) to 3.2 min (11 faces) on 16 vCPUs (AMD EPYC), summing to 4.8 min.", "r²SCAN relaxation in a fixed cell, 3 runs (27 atoms, cell with vacuum): from 23 s (25 k-points, 6 steps) to 68 s (27 k-points, 7 steps) on 16 vCPUs, summing to 2.3 min.", "r²SCAN single point, 3 runs (27 atoms, cell with vacuum): from 30 s (64 k-points) to 37 s (65 k-points) on 16 vCPUs, summing to 1.7 min.", "r²SCAN single point, 3 runs (9 atoms): from 69 s (960 k-points) to 4.1 min (1,170 k-points) on 4 vCPUs (Intel Xeon), summing to 9.3 min.", "Together these used 3.0 vCPU-hours.", "These runs were for 3 cuts of its faces together."]}}